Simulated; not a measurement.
{"formula": "Li4CrPu3S8", "space_group": "R-3m", "property": "magnetic ground state among collinear orders", "method": {"name": "r²SCAN", "program": "dft", "known_error": "On compounds of Ce, Yb and the actinides in our tests, it told rightly whether a magnet has a net moment or is an antiferromagnet in 29 of 41, and gave moments to 30 of 43 that have no magnetic order."}, "notes": ["The moments are spins alone, and a site's is that within a sphere whose radius is about 0.4 of its atom's shortest bond.", "A label such as S1 counts that element's sites, in the structure's order.", "The values with spin–orbit coupling rest on a further run, with no atom moved and the spins started along c. All the others leave it out. A small change in an actinide's spin doesn't show that the coupling matters little.", "A partly filled 5f shell has several states in r²SCAN, and a calculation can end in one that is up to 0.1 eV per atom above the lowest, with another gap and another ranking of the magnetic orders.", "The moments on plutonium are the spins alone, without the orbital moment, which opposes the spin and is usually as large or larger. The real moments on plutonium, and their order, may be quite different, or they may vanish. With five 5f electrons plutonium's real moment is about 1 μB at most, and with six it is zero, so a larger spin here doesn't mean a larger real moment.", "r²SCAN puts the filled 5f levels of plutonium too high and the empty ones too low, so the real gap may be much wider than r²SCAN's.", "The ground state's two gaps alone don't show whether spin–orbit coupling has inverted the bands.", "With spin–orbit coupling a gap in r²SCAN is usually too narrow, unless the bands are inverted, so it needn't be nearer the real one than the gap without."], "caution": "Some of these results are doubtful; see the notes after them.", "structure": {"cell": {"a": 7.782, "c": 18.369}, "sites": [["Li", "3a", 0, 0, 0], ["Li", "9e", 0.5, 0, 0], ["Cr", "3b", 0, 0, 0.5], ["Pu", "9d", 0.5, 0, 0.5], ["S", "6c", 0, 0, 0.2527], ["S", "18h", 0.1539, 0.8461, 0.5805]], "relaxed_in": "r²SCAN", "starting_structure": "a calculated one from the Alexandria database"}, "values": {"magnetic_order": "ferromagnetic", "kind_of_order_is_decided_in_this_method": false, "net_moment_μB_per_formula_unit": 18.0, "magnetisation_T": 0.65, "site_moments_μB": {"Cr": 3.1, "Pu": 4.66, "S1": -0.08, "S2": -0.08}, "with_spin_orbit": {"sizes_of_spin_moments_μB": {"Cr": 3.13, "Pu": 4.47}, "net_spin_moment_μB_per_formula_unit": 17.55}, "without_it_on_the_same_k_points": {"sizes_of_spin_moments_μB": {"Cr": 3.1, "Pu": 4.66}, "net_spin_moment_μB_per_formula_unit": 18.0}, "list_of_orders": [{"order": "parallel spins", "energy_meV_per_magnetic_atom": 0}, {"order": "spins opposed in none of the Cr–Pu pairs at 3.89 Å, none of the Pu–Pu pairs at 3.89 Å and all of the Cr–Pu pairs at 6.52 Å", "energy_meV_per_magnetic_atom": 0.7}, {"order": "spins opposed in 1/3 of the Cr–Pu pairs at 3.89 Å, 1/3 of the Pu–Pu pairs at 3.89 Å and 1/6 of the Cr–Pu pairs at 6.52 Å", "energy_meV_per_magnetic_atom": 25}, {"order": "Cr opposed to Pu (spins opposed in all of the Cr–Pu pairs at 3.89 Å, none of the Pu–Pu pairs at 3.89 Å and all of the Cr–Pu pairs at 6.52 Å)", "energy_meV_per_magnetic_atom": 36}]}, "ground_state": {"method": "r²SCAN", "program": "dft", "energy_above_hull_meV_per_atom": 56}, "notes_on_the_results": {"notes": ["By their coarse meshes of k-points, the list's energies can be several meV off.", "The magnetic order is undecided, since the lowest states are too close to rank with confidence. One of them has opposed spins and no net moment, and the values are for another.", "This is the lowest state found from nine collinear starts. The list's distances and energies, per Cr or Pu atom, are from rougher runs with fewer k-points, on the structure relaxed from parallel spins. With the full k-points, and relaxed only where that promised a gain, the best other state lies 0.7 meV per Cr or Pu atom higher. The gap depends on the order: in r²SCAN and on the same k-points, another state, with opposed spins and no net moment, has a gap that is 0.11 eV wider. The list leaves out further states, from +25 up. In the list, the state at +36 is a metal."]}}